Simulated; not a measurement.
{"formula": "Fe2As3Se", "space_group": "Pm", "property": "electric field gradients and quadrupole couplings", "method": {"name": "r²SCAN", "program": "dft", "known_error": "In our tests on 74 crystals, none a known magnet or with a U, 83 quadrupole couplings lay typically 10% from the measured ones, but small ones can be far off, and in four salts with nearly degenerate d orbitals Fe's Mössbauer splittings were mostly 1.6 to 3 times too large."}, "notes": ["The gradients are for atoms at rest. Vzz is the tensor's principal value of largest size. A coupling is the size of eQVzz/h, for the isotope's tabulated quadrupole moment Q (Stone, IAEA, INDC(NDS)-0833, 2021). A site's number counts its element's sites in the structure's order.", "The gradients are those of the magnetic state, whose order, uneven filling of the orbitals or slight distortion can give a site a gradient or an asymmetry that the structure's symmetry forbids. Where it makes a site's atoms differ, the largest is given. An NQR line leaves out the hyperfine field of that order, which would split it.", "The remaining notes are on the crystal's structure and ground state.", "r²SCAN can give a metal moments that are too large, or that the real one lacks, and can choose the wrong order."], "caution": "Some of these results are doubtful; see the notes after them.", "values": {"sites": {"Fe1": {"Vzz_1e21_V_per_m2": -10.8, "asymmetry": 0.59}, "Fe2": {"Vzz_1e21_V_per_m2": 6.33, "asymmetry": 0.39}, "As1": {"Vzz_1e21_V_per_m2": -15.6, "asymmetry": 0.2, "Vzz_axis": "at 13° to its shortest bond (to Fe)", "isotope": "75As", "quadrupole_coupling_size_MHz": 117, "highest_NQR_line_MHz": 59.0}, "As2": {"Vzz_1e21_V_per_m2": -16.0, "asymmetry": 0.26, "Vzz_axis": "at 16° to its shortest bond (to Fe)", "isotope": "75As", "quadrupole_coupling_size_MHz": 121, "highest_NQR_line_MHz": 61.0}, "As3": {"Vzz_1e21_V_per_m2": -22.9, "asymmetry": 0.76, "Vzz_axis": "at 15° to its shortest bond (to Fe)", "isotope": "75As", "quadrupole_coupling_size_MHz": 172, "highest_NQR_line_MHz": 94.2}, "Se": {"Vzz_1e21_V_per_m2": -10.7, "asymmetry": 0.53}}}, "structure": {"cell": {"a": 5.117, "b": 3.106, "c": 5.933, "beta": 90.48}, "sites": [["Fe", "1a", 0, 0, 0], ["Fe", "1b", 0.4962, 0.5, 0.4976], ["As", "1a", 0.1813, 0, 0.6332], ["As", "1a", 0.8138, 0, 0.3638], ["As", "1b", 0.6925, 0.5, 0.8539], ["Se", "1b", 0.3145, 0.5, 0.1308]], "relaxed_in": "r²SCAN", "starting_structure": "a calculated one from the Open Quantum Materials Database"}, "ground_state": {"method": "r²SCAN", "program": "dft", "energy_above_hull_meV_per_atom": 31, "magnetic_order": "ferrimagnetic"}, "notes_on_the_results": {"notes": ["By Löwdin's projections, As1's p orbital along the axis of Vzz holds 1.31 electrons, and the two across it 1.09 each on average; As2's p orbital along the axis of Vzz holds 1.31 electrons, and the two across it 1.08 each on average; As3's p orbital along the axis of Vzz holds 1.31 electrons, and the two across it 1.03 each on average. These counts move charge from anions to cations, so they compare only between sites with like neighbours, and to about 0.03 electron. In our tests such counts followed large changes of a gradient, but not always those of about 10%.", "At Fe1, Fe2 and Se, a coarser mesh of k-points may change the gradient by up to a quarter, or by 0.04 × 10²¹ V/m² where it is small."]}, "run_times": {"this_property": ["r²SCAN single point with electric field gradients, 2 runs (6 atoms, spin-polarised): 2.6 min (1,920 k-points) and 4.7 min (4,032 k-points) on 16 vCPUs (AMD EPYC).", "r²SCAN single point (6 atoms, 924 k-points, spin-polarised): 84 s on 16 vCPUs (AMD EPYC).", "Together these used 2.3 vCPU-hours."]}}